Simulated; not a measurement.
{"film": "amorphous InGaZnO₄ (cooled at 3 K/ps)", "defect": "a proton", "series": "Protons in whole cells of amorphous In–Ga–Zn oxides, from film to film", "method": "Plane-wave PAW DFT in our DFT code, at the one k-point (¼, ¼, ¼) and at the film's own fixed lattice. r²SCAN found the structures, with the middle of a smooth cutoff at 330 eV in the searches and then at 540 eV. HSE06, DD-PBE0 and HISS are single points at those structures, at 510 eV. DD-PBE0 has 1/ε∞ = 0.275 of exact exchange, by the film's calculated ε∞, and HISS is a double range-separated hybrid. An even number of electrons was relaxed without spin, and then tested for a lower magnetic state in r²SCAN, but not in the hybrids. \"HSE06, relaxed\" has each structure converged again in HSE06. The search alone was at the k-point (½, ½, ½). A site is named by the metals about its O in the perfect film. The proton was relaxed from three starts on every O, and from more on the lower ones, with no anneal of the film. The hydride was relaxed in holes throughout the cell, and again about the lowest. A minimum or a hop wasn't kept if its atoms that move over 0.5 Å are 20 or more, and form a chain across the cell, and so join their own images. A glass can relax for good when it's disturbed. So at low or limiting minima the defect was undone and the film relaxed, and any gain of over 0.05 eV was added back there, and at each minimum that is nearer to that film than to the first. That test can miss a gain, so a low site may still owe some of its depth to one. It can also find a gain that a form hadn't taken, which puts that form too high. At −1, H was also searched throughout the cell as a hydroxyl beside two electrons that metals trap, mostly by drawing two metals together as the O between them made way. That search was at (¼, ¼, ¼), and passed over any form whose undoing left the glass itself lower. Each such form has its own correction for images. It had no hops, so how fast it arises is unknown. The table's energies are r²SCAN single points at 540 eV on the search's structures. An O's lowest minimum may also be one that the search for hops came upon, and the low sites were searched hardest. The cell's lowest were relaxed again at 540 eV. A linear fit of ours, of the hybrids' energies to interatomic distances, then picked any further minima of charge +1 that a hybrid might put under the lowest, and up to three of those were converged too. One was passed over if it lay in another relaxed film, or if its own or a neighbour's undoing showed a gain in r²SCAN, or by that fit one of over half its depth in a hybrid. No value is the fit's. A formation energy has the Fermi level at the same method's conduction edge, with the atoms at rest, counts O from ½O₂ and H from ½H₂, and has Kumagai and Oba's correction for a charge's images, as the mean over the cell's converged structures at that charge. The level is the Fermi level at which the lowest forms that were found at the two charges tie, wherever they lie in the cell. It's counted from that edge, so one in the gap is negative. Lengths, charges and harmonic wavenumbers are r²SCAN's. In, Ga and Zn count as bonded to O within 2.65, 2.35 and 2.5 Å, and to H within 2.45, 2.2 and 2.25. A bond to O is broken or made if it passes that by 0.15 Å on both sides.", "film's_making": "The film is modelled by 8 cubic, periodic and stoichiometric cells of 168 atoms, with no surface and no hydrogen of their own. A learned potential cooled each from a melt, at 3 K/ps from 1,900 to 700 K, at no pressure. r²SCAN relaxed the cells to zero pressure, though a cube keeps a shear stress of about 1 GPa, and aged them: it put a vacancy (neutral, and +2) or a proton at each O, or a hydride beside each metal atom, relaxed, undid that and relaxed again, and kept any form that was over 0.04 eV lower with no O–O or metal–metal bond. A wider search can still find lower ones. A sputtered or ALD film isn't made so, and its structure may differ.", "known_errors": "In six cells of different compositions, r²SCAN's search for the proton went on with more starts at every O and about 70% more hops, which lowered the lowest site in one, by 0.06 eV. An anneal by a learned potential, of 32 ps at up to 900 K, then led to a deeper site in two, by 0.12 and 0.18 eV (9 and 15% of the long-range barrier), or in all six, by up to 0.5, if changes that span the cell count. None of those cells was of lowered density. Some of a site's depth in a hybrid may be a gain of the film's that r²SCAN lacks. The remaining tests were of defects at single sites in such films. Forms in five compositions were relaxed again in cells eight times as large, in r²SCAN at the lower cutoff and with no new search. Some bare vacancies then gave their electrons to the band, and fell by 0.4 to 1.5 eV (30% of r²SCAN's gap or more), so the small cell can hold forms that a film wouldn't. They were all three neutral ones whose filled level lay within 0.3 eV of the conduction edge, three of 13 from there to 0.7, and seven of nine at +1 within 0.6, but none of 13 deeper forms. With electrons kept at the defect, 39 levels moved by 0.05 eV (root mean square; 4% of that gap), and 81 formation energies by 0.06, but 20 others, in which more than five atoms move over 0.5 Å, by 0.18 (15%). At the same structures, 16 r²SCAN levels differed in VASP by 0.04 eV, and 40 formation energies by 0.07 (root mean squares; 3 and 5% of the gap). From each method's conduction edge, 29 levels lay on average 0.57 eV higher in r²SCAN than in the RPA with G₀W₀'s edge, and 0.40 higher in HSE06 (19 and 14% of G₀W₀'s gap). DD-PBE0's and HISS's differed from the RPA's by 2 and 5% of it (root mean squares), though their gaps are 17% wider. Those tests were made before the hydroxyl was searched at −1. With about twice the starts its energy stayed within 0.05 eV at 17 of 24 sites, fell at six, by up to 0.3 eV (about 25% of r²SCAN's gap), and rose at one, by 0.4. A site then also starts from the whole cell's other minima, which lowered about one in eight, by a median of 0.3 eV and up to 1.2. Others may be missed by as much. In cells eight times as large, 20 forms with two electrons trapped beside one H were relaxed again too. Five of the nine whose filled level lay over r²SCAN's conduction edge or within 0.3 eV of it gave them to the band, but none of 11 deeper ones. With their electrons kept, their levels moved by 0.05 eV (root mean square; 3% of r²SCAN's gap). With the hydroxyl, 13 r²SCAN levels differed in VASP by 0.02 eV (2% of the gap), and 11 lay on average 0.57 eV over the RPA's, HSE06's 0.36 over, DD-PBE0's 0.04 under and HISS's 0.06 over (19, 12, 1 and 2% of G₀W₀'s gap). The correction for images puts its whole charge at the H, which by a model of two point charges lowers its level by about 0.02 eV.", "lab_check": "We found no measured thermodynamic level or formation energy of this defect in an amorphous film, so those and their trends with composition are unchecked. r²SCAN and HSE06 make H a shallow donor in crystalline ZnO, In₂O₃ and β-Ga₂O₃, as H or muonium is observed to be, while DD-PBE0 and HISS put its (+1/−1) level 0.3 eV under β-Ga₂O₃'s conduction edge. In dense amorphous InGaZnO₄ each method makes the lowest H⁺ stabler than the lowest H⁻ up to the conduction edge, in all eight cells, and in HSE06 no neutral atom was stable at any of 58 sites, as measured carriers and muons imply. A hydroxyl beside two trapped electrons, which was searched after that check, is stabler than the cell's lowest H⁺ at the edge in one of them in DD-PBE0 and HISS, and in none in r²SCAN or HSE06. With no bar set, H⁻'s filled level there (at the 50 or so sites where it stood out from the valence band) was on average 27% shallower in HSE06 than a measured state that grows with H but may be OH's, and 3 to 6% deeper in HISS and DD-PBE0. Five of hydrogen's harmonic wavenumbers in crystalline ZnO and In₂O₃ were 5.3% from measured ones in r²SCAN (root mean square, with the stretches' anharmonicity taken out), which just misses our bar of 5%. HSE06's gap of amorphous InGaZnO₄ is 21% under measured ones, and DD-PBE0's and HISS's are 8 to 9% over.", "cell": {"name": "cell 2", "atoms": "In24 Ga24 Zn24 O96", "side_Å": 12.95, "film's_density_g/cm³": 5.88, "defects_per_cm³": "5e+20"}, "table_in_r²SCAN": {"columns": "the O and its metals; and at its lowest minimum, H's distances to that O and to the next in Å, the furthest move of an atom of the film in Å, and the energy. Energies are in eV, over the table's lowest.", "rows": ["72 GaZn3 1.001 1.69 1.6 0.24", "73 InGaZn 0.976 2.32 1.7 0.88", "74 In2Ga 0.970 2.27 0.7 0.44", "75 In2Ga 0.984 2.10 0.4 0.92", "76 InGa2Zn 0.972 2.13 0.8 0.58", "77 In3Ga 0.975 2.09 1.0 0.04", "78 In3Ga 1.016 1.58 0.6 1.14", "79 Ga2Zn 1.039 1.48 0.7 0.61", "80 Ga2Zn 1.014 1.63 0.4 0.73", "81 InGaZn 0.978 1.98 0.3 0.85", "82 In2GaZn 1.030 1.50 0.8 0.95", "83 In2Zn2 0.990 1.69 1.6 0.00", "84 In2GaZn 0.976 1.76 0.8 0.46", "85 InGaZn 0.977 2.01 1.3 0.64", "86 In2Ga 0.970 2.56 0.5 0.71", "87 In3Ga 1.011 1.62 0.4 1.35", "88 In2GaZn 0.977 2.11 0.8 0.54", "89 InGaZn 1.011 1.60 0.3 0.78", "90 Ga2Zn 0.974 2.23 0.8 0.86", "91 Ga2Zn2 0.975 2.55 1.1 1.63", "92 In2Zn 0.972 2.15 0.4 0.73", "94 GaZn2 0.994 1.72 2.0 0.51", "95 GaZn2 0.985 2.02 0.6 0.84", "96 In3Ga 0.983 2.21 0.8 0.88", "97 In2Zn 0.972 2.58 0.5 0.47", "98 In2Ga 0.973 2.25 0.8 0.86", "99 Ga3 1.022 1.71 0.3 1.55", "100 InGa2 0.999 1.76 0.3 0.85", "101 In3Ga 0.978 2.09 0.7 1.34", "102 In2Zn2 0.971 1.91 0.8 0.71", "103 InGaZn2 0.969 2.65 1.2 1.42", "104 In2Ga 0.992 1.88 0.3 0.88", "105 In3 0.980 1.99 0.6 0.24", "106 InGaZn2 0.988 1.86 0.9 0.74", "107 In3 0.976 2.08 0.5 0.34", "108 Ga3 1.063 1.53 0.5 1.55", "109 In3Zn 0.983 2.01 0.7 1.31", "110 GaZn3 1.009 1.64 0.7 0.91", "111 InGa2 0.976 2.20 0.7 0.87", "112 In2Ga 0.975 2.15 0.5 0.82", "113 InGaZn2 0.981 2.10 0.4 1.23", "114 In2Ga 0.987 1.96 0.8 0.67", "115 InGaZn2 0.972 2.49 1.1 1.19", "116 In2Zn2 1.018 1.67 0.3 1.54", "117 InGaZn2 1.001 1.65 1.7 0.49", "118 GaZn3 0.984 1.86 0.9 0.59", "119 In2Ga 0.971 2.45 0.6 0.43", "120 InGaZn2 0.974 2.43 0.7 1.04", "121 InGaZn 0.967 2.31 0.9 0.96", "122 GaZn2 1.002 1.65 0.4 0.81", "123 InGaZn 0.974 2.60 0.8 0.78", "124 InGa2Zn 1.014 1.63 1.6 0.59", "125 In2GaZn 0.970 2.22 0.8 0.89", "126 In2Ga 0.980 2.29 0.8 0.80", "127 InGaZn 0.968 2.43 1.3 0.23", "128 In2GaZn 0.980 1.88 0.9 1.17", "129 InGa2 1.004 1.73 0.2 0.87", "130 In2GaZn 0.972 2.34 0.8 0.41", "131 In2Ga 0.997 1.78 0.3 0.55", "132 In3Zn 0.986 1.94 1.1 1.48", "133 In3Zn 0.980 1.84 1.0 0.61", "134 InGa2Zn 0.995 1.73 0.7 0.94", "135 In2Zn 0.985 1.81 0.3 0.78", "136 InGaZn 1.030 1.45 0.8 0.47", "137 InGaZn2 0.974 2.05 0.9 0.39", "139 InGaZn 0.983 1.76 1.8 0.35", "140 In3Zn 0.982 1.91 0.4 0.74", "141 In2Ga 0.983 1.76 1.2 0.70", "142 InGaZn 0.987 2.03 0.3 0.74", "143 InGa2 0.972 2.18 1.2 0.87", "144 GaZn2 0.977 2.42 0.3 0.79", "145 InGa2 0.986 2.12 0.4 0.81", "146 InGaZn2 0.988 1.81 0.7 0.90", "147 InGaZn 0.995 1.75 0.4 1.16", "148 In2Ga 0.985 1.93 1.2 0.30", "149 InZn3 0.972 2.39 1.4 0.50", "150 In3 0.999 1.70 1.3 0.24", "151 InGa2 1.000 1.74 0.8 0.77", "152 Ga2Zn2 0.991 1.78 0.9 1.07", "153 In2GaZn 0.983 1.99 0.4 1.06", "154 InGa2 1.033 1.62 0.5 1.36", "155 In2Zn2 0.986 1.60 1.6 0.77", "156 InGaZn 0.972 2.21 1.3 0.37", "157 Ga2Zn 0.975 2.41 0.7 0.54", "158 InGaZn2 0.971 2.19 0.9 1.40", "159 InGaZn2 0.974 2.29 0.8 1.36", "160 InGaZn 0.985 1.99 0.7 0.71", "161 GaZn2 0.993 2.08 0.7 1.07", "162 In2Zn2 1.004 1.62 1.3 0.70", "163 GaZn2 0.970 2.78 0.2 0.56", "164 InZn3 0.987 1.73 1.7 0.57", "165 InZn2 0.972 2.02 0.8 0.42", "166 In2Zn2 0.981 1.92 0.6 1.04", "167 InGaZn 0.987 1.87 0.8 0.54"], "mean_eV": 0.8, "standard_deviation_eV": 0.35, "mean_by_metals_eV": {"In3": "0.27 at 3 sites", "GaZn3": "0.58 at 3 sites", "In2Zn": "0.66 at 3 sites", "In2Ga": "0.67 at 12 sites", "InGaZn": "0.68 at 14 sites", "Ga2Zn": "0.68 at 4 sites", "InGa2Zn": "0.70 at 3 sites", "GaZn2": "0.76 at 6 sites", "In2GaZn": "0.78 at 7 sites", "In2Zn2": "0.79 at 6 sites", "In3Ga": "0.95 at 5 sites", "InGa2": "0.96 at 9 sites", "InGaZn2": "1.02 at 10 sites", "In3Zn": "1.04 at 4 sites"}}, "cell's_gap_eV": {"r²SCAN": 1.56, "HSE06": 2.73, "DD-PBE0": 3.67, "HISS": 3.66, "HSE06, relaxed": 2.78}, "lowest_at_charge_+1": [{"site": "O 83 (In2Zn2)", "its_metals_in_the_perfect_film_(and_how_many_O_each_has)": "Zn at 1.91 Å (4 O), Zn at 1.97 Å (4 O), In at 2.08 Å (5 O), In at 2.56 Å (6 O)", "hydrogen_is": "a hydroxyl", "hydrogen": [{"nearest_O_Å": 0.99, "next_O_Å": 1.69, "between_those_O_Å": 2.67, "nearest_O's_metals": "Zn at 1.93 Å (4 O), In at 2.11 Å (5 O)", "Bader_charge_e": 0.63}], "H's_wavenumbers_cm⁻¹": [3196, 1082, 962], "film's_change": {"furthest_move": "Zn by 1.64 Å", "move_over_0.5_Å": "2 Zn, 1 In, 1 Ga and 1 O", "bonds_broken": "1 In–O, 1 Ga–O and 4 Zn–O", "bonds_made": "1 In–O, 1 Ga–O and 3 Zn–O"}, "formation_energy_eV": {"r²SCAN": -1.14, "HSE06": -0.97, "DD-PBE0": -0.57, "HISS": -0.58}}, {"site": "O 83 (In2Zn2)", "its_metals_in_the_perfect_film_(and_how_many_O_each_has)": "Zn at 1.91 Å (4 O), Zn at 1.97 Å (4 O), In at 2.08 Å (5 O), In at 2.56 Å (6 O)", "hydrogen_is": "a hydroxyl", "hydrogen": [{"nearest_O_Å": 0.991, "next_O_Å": 1.67, "between_those_O_Å": 2.65, "nearest_O's_metals": "Zn at 1.93 Å (4 O), In at 2.11 Å (5 O)", "Bader_charge_e": 0.63}], "H's_wavenumbers_cm⁻¹": [3170, 1081, 985], "film's_change": {"furthest_move": "Zn by 1.29 Å", "move_over_0.5_Å": "2 Zn, 1 In, 1 Ga and 1 O", "bonds_broken": "1 In–O, 1 Ga–O and 3 Zn–O", "bonds_made": "1 In–O, 2 Ga–O and 2 Zn–O"}, "notes": ["Converging it again in HSE06 moved an atom by 0.4 Å, to the same structure as another site, so the two count once in relaxed HSE06."]}, {"site": "O 83 (In2Zn2)", "its_metals_in_the_perfect_film_(and_how_many_O_each_has)": "Zn at 1.91 Å (4 O), Zn at 1.97 Å (4 O), In at 2.08 Å (5 O), In at 2.56 Å (6 O)", "hydrogen_is": "a hydroxyl", "hydrogen": [{"nearest_O_Å": 0.991, "next_O_Å": 1.7, "between_those_O_Å": 2.68, "nearest_O's_metals": "Zn at 1.94 Å (4 O), In at 2.11 Å (5 O)", "Bader_charge_e": 0.63}], "H's_wavenumbers_cm⁻¹": [3199, 1080, 964], "film's_change": {"furthest_move": "Zn by 1.68 Å", "move_over_0.5_Å": "2 Zn, 1 In and 1 O", "bonds_broken": "1 In–O and 4 Zn–O", "bonds_made": "1 In–O and 3 Zn–O"}, "formation_energy_eV": {"r²SCAN": -1.08, "DD-PBE0": -0.53, "HISS": -0.58, "HSE06, relaxed": -0.9}}], "lowest_H⁻_at_charge_−1,_from_161_starts": [{"hydrogen_is": "H on metal", "hydrogen": [{"nearest_O_Å": 2.352, "its_metals": "Zn at 1.58 Å (3 O), Zn at 1.81 Å (4 O)", "Bader_charge_e": -0.41}], "H's_wavenumbers_cm⁻¹": [1711, 880, 780], "film's_change": {"furthest_move": "O by 0.47 Å", "bonds_broken": "2 Zn–O"}, "atoms_within_3.5_Å_xyz": "H 0.00 0.00 0.00; Zn -0.30 1.43 0.60; Zn 1.60 -0.84 0.15; O 0.14 -1.69 1.63; O -0.28 1.86 -1.56; O 1.64 -0.70 -1.76; Ga 0.48 0.42 -2.59; O -1.98 0.88 1.61; O 2.11 0.35 1.67; Zn -1.87 -1.19 1.93; Ga 1.23 -0.76 2.85; O 0.09 3.24 1.32"}, {"hydrogen_is": "H on metal", "hydrogen": [{"nearest_O_Å": 2.54, "its_metals": "Zn at 1.81 Å (4 O), Zn at 1.97 Å (4 O), Ga at 2.02 Å (5 O)", "Bader_charge_e": -0.5}], "H's_wavenumbers_cm⁻¹": [1193, 888, 691], "film's_change": {"furthest_move": "O by 0.32 Å"}}], "level_(+1/−1)_with_H⁻_alone_at_−1,_from_the_conduction_edge_eV": {"r²SCAN": 1.12, "HSE06": 0.94, "DD-PBE0": 0.53, "HISS": 0.52, "HSE06, relaxed": 0.91}, "methods_agree_on_its_sign": true, "lowest_hydroxyls_beside_two_trapped_electrons_at_charge_−1,_from_394_starts": [{"hydrogen_is": "a hydroxyl", "hydrogen": [{"nearest_O_Å": 0.974, "next_O_Å": 2.27, "between_those_O_Å": 3.12, "nearest_O's_metals": "Zn at 2.07 Å (4 O), In at 2.23 Å (5 O), In at 2.47 Å (4 O)", "Bader_charge_e": 0.57}], "trapped_electrons": {"of_the_highest_filled_level": "In with 4 O has 19% (and gains 0.59 e), In with 4 O has 17% (and gains 0.44 e)", "closest_of_those_metals": "In–In at 2.87 Å, against 3.34 in the perfect film"}, "H's_wavenumbers_cm⁻¹": [3610, 976, 705], "film's_change": {"furthest_move": "O by 1.56 Å", "move_over_0.5_Å": "1 O and 1 In", "bonds_broken": "2 In–O", "bonds_made": "1 In–O"}, "formation_energy_eV": {"r²SCAN": 0.67, "HSE06": 0.49, "DD-PBE0": 0.11, "HISS": 0.25, "HSE06, relaxed": 0.45}}, {"hydrogen_is": "a hydroxyl", "hydrogen": [{"nearest_O_Å": 0.973, "next_O_Å": 2.06, "between_those_O_Å": 2.66, "nearest_O's_metals": "Ga at 1.90 Å (4 O), In at 2.37 Å (6 O), Zn at 2.41 Å (4 O)", "Bader_charge_e": 0.6}], "trapped_electrons": {"of_the_highest_filled_level": "In with 3 O has 30% (and gains 0.88 e), Zn with 4 O has 11% (and gains 0.19 e)", "closest_of_those_metals": "In–Zn at 2.90 Å, against 3.49 in the perfect film"}, "H's_wavenumbers_cm⁻¹": [3608, 942, 690], "film's_change": {"furthest_move": "O by 1.54 Å", "move_over_0.5_Å": "1 O and 1 Zn", "bonds_broken": "2 In–O and 1 Zn–O", "bonds_made": "1 In–O"}, "atoms_within_3.5_Å_xyz": "H 0.00 0.00 0.00; O -0.30 0.29 -0.88; O -0.36 1.24 1.61; Ga 0.25 -0.72 -2.39; In -0.78 2.47 -0.10; O 2.76 0.08 0.26; Zn -2.64 -0.23 -0.95; In -1.32 -2.65 -0.04; O 1.16 -2.46 1.33; O -2.78 1.45 0.11; Zn -2.21 0.95 2.11; O 2.09 -0.90 -2.32; Ga 2.85 0.59 -1.54; Ga 2.74 -1.69 0.78", "formation_energy_eV": {"HSE06": 0.65, "DD-PBE0": 0.26, "HISS": 0.45, "HSE06, relaxed": 0.61}}, {"hydrogen_is": "a hydroxyl", "hydrogen": [{"nearest_O_Å": 0.97, "next_O_Å": 2.54, "between_those_O_Å": 2.85, "nearest_O's_metals": "Zn at 2.00 Å (5 O), Zn at 2.01 Å (4 O), In at 2.44 Å (5 O)", "Bader_charge_e": 0.51}], "trapped_electrons": {"of_the_highest_filled_level": "Ga with 3 O has 12% (and gains 0.63 e), In with 3 O has 11% (and gains 0.54 e)", "closest_of_those_metals": "Ga–In at 2.73 Å, against 3.19 in the perfect film"}, "H's_wavenumbers_cm⁻¹": [3554, 889, 580], "film's_change": {"furthest_move": "O by 2.24 Å", "move_over_0.5_Å": "5 O, 3 Zn and 2 Ga", "bonds_broken": "2 In–O, 3 Ga–O and 4 Zn–O", "bonds_made": "1 In–O, 4 Ga–O and 4 Zn–O"}, "formation_energy_eV": {"r²SCAN": 0.84, "HSE06": 0.6, "DD-PBE0": 0.2, "HISS": 0.32, "HSE06, relaxed": 0.57}, "notes": ["The film doesn't go back once this form is undone, but in r²SCAN stays 1.10 eV over where it began, which could hide a gain of its own."]}], "that_level_with_the_lower_of_H⁻_and_a_hydroxyl_beside_two_trapped_electrons_eV": {"r²SCAN": 0.91, "HSE06": 0.73, "DD-PBE0": 0.34, "HISS": 0.42, "HSE06, relaxed": 0.69}, "methods_agree_on_that_one's_sign": true, "notes": ["In the search, the defect was undone at 106 minima of charge +1, and gains of up to 0.08 eV were added back at 13 of all 408.", "Of the minima that the fit picked, 1 was passed over for a likely gain of the film's, which wasn't added back."], "run_times": ["rough r²SCAN relaxations of a search, in our DFT code, 179 runs (168 to 169 atoms): 131 to 3,015 s each on 4 vCPUs (AMD EPYC, Intel Xeon).", "r²SCAN single points at the search's sites, with the search for lower states, in our DFT code, 2 runs (169 atoms): 17 to 90 s each on one H100.", "r²SCAN single points at the search's sites, with the search for lower states, in our DFT code, 3 runs (169 atoms): 112 to 122 s each on one H200.", "r²SCAN relaxation and single point, in our DFT code, 7 runs (169 atoms): 12 to 25 s each on one H200.", "single points in HSE06, DD-PBE0, HISS, with the search for lower states, in our DFT code, 20 runs (168 to 169 atoms): 37 to 55 s each on one H200.", "HSE06 relaxation and single point, in our DFT code, 8 runs (168 to 169 atoms): 23 to 34 s each on one H200.", "r²SCAN relaxation and single point, in our DFT code, 6 runs (168 to 169 atoms): 199 to 767 s each on 8 vCPUs (AMD EPYC, Intel Xeon).", "rough r²SCAN relaxations of a search, in our DFT code (168 atoms): 53 s on 8 vCPUs (AMD EPYC).", "single points in r²SCAN, HSE06, DD-PBE0, HISS, with the search for lower states, in our DFT code (168 atoms): 119 s on one H200.", "single points in HSE06, with the search for lower states, in our DFT code (168 atoms): 41 s on one H200.", "the whole cell's rough r²SCAN force constants, by finite differences, in our DFT code, 17 runs (169 atoms): 127 to 170 s each on one H200.", "r²SCAN saddle search and single point, in our DFT code, 12 runs (169 atoms): 13 to 23 s each on one H200.", "HSE06 saddle search and single point, in our DFT code, 12 runs (169 atoms): 26 to 42 s each on one H200.", "the molecule H₂ in each method, in our DFT code (2 atoms): 149 s on 8 vCPUs (AMD EPYC).", "r²SCAN saddle search and single point, in our DFT code, 4 runs (169 atoms): 275 to 474 s each on 8 vCPUs (AMD EPYC, Intel Xeon).", "single points in HSE06, DD-PBE0, HISS, with the search for lower states, in our DFT code, 8 runs (169 atoms): 39 to 58 s each on one H100.", "HSE06 saddle search and single point, in our DFT code, 4 runs (169 atoms): 33 to 39 s each on one H100.", "the whole cell's rough r²SCAN force constants, by finite differences, in our DFT code, 4 runs (169 atoms): 162 to 190 s each on one H100.", "HSE06 relaxation and single point, in our DFT code, 4 runs (169 atoms): 25 to 32 s each on one H100.", "r²SCAN force constants by finite differences, in our DFT code, 7 runs (169 atoms): 12 to 22 s each on one H200.", "r²SCAN force constants by finite differences, in our DFT code, 3 runs (169 atoms): 295 to 498 s each on 8 vCPUs (AMD EPYC, Intel Xeon)."]}